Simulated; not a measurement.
{"fragment": "I2", "formula": "I2", "face": "NiAl(110)", "about": "Part of a network of reactions for the thermal atomic layer deposition of NiAl on itself. The slab was cut from the crystal at rev-vdW-DF2's lattice (a = 2.881 Å), and is 6.2 Å thick, with its lowest 50% of atoms held and Al and Ni outermost. In rev-vdW-DF2 it had the lowest surface energy of 8 endings of 5 low-index faces that aren't polar, each in its smallest cell, at chemical potentials midway between those of the film's equilibria with its two neighbouring solids. In rev-vdW-DF2's tests of this slab with Cl, CO and an adatom, a finer k-mesh than the energies' moved an energy of adsorption by up to 0.02 eV (1.2%), a wider cell (where the site was the same) by 0.01 eV (1.1%), and more held layers by 0.04 eV (2.9%), where the percentages are of those energies' mean size.", "method": "Plane-wave PAW DFT. rev-vdW-DF2 made the structures and vibrations, from starts that learned potentials proposed, and r²SCAN+rVV10, optB88-vdW and RPBE are single points on those structures. optB88-vdW is close kin to rev-vdW-DF2, so their agreement shows little, and RPBE has no dispersion, so it binds large fragments too weakly. A star marks what is adsorbed. Each fragment is alone in its cell on a clean face, where a film that grows is crowded and rough. Energies are electronic, with no zero-point energy unless they say so. The slab is Al32Ni32, with its lowest 32 atoms held, in a cell of 0.94 nm² by 25 Å, with a dipole correction. Its k-mesh is 2×2 shifted for structures and 3×3 for energies, which are extrapolated from a Gaussian smearing of 0.2 eV. Each energy had a search for lower electronic states. rev-vdW-DF2's also tested for a magnet, and the other methods have spin only where it found one. Free molecules and solids were relaxed in rev-vdW-DF2 too, in cells and meshes of their own, and each method has one cutoff for them and the slab. Atoms count as bonded within 1.22 times the sum of their covalent radii plus 0.1 Å, and hollows of different stacking aren't told apart. Wavenumbers are with the slab held still, so by the reduced mass the stretch of a bond to one of its atoms is too low, by up to about half where that atom is much the lighter.", "search": "The learned potential PET-MAD relaxed 40 starts, which were made by docking it at random sites. It then tried 16 changes to the lowest. Another learned potential relaxed 48 more starts. DFT relaxed 4 of the proposed structures.", "known_errors": ["Against 9 binding energies of H, O and small molecules on Ru, Rh and Ir, derived from measurements, the mean absolute error was 0.33 eV (29% of the mean size) in rev-vdW-DF2, 0.49 (43%) in r²SCAN+rVV10, 0.33 (29%) in optB88-vdW and 0.29 (25%) in RPBE. In rev-vdW-DF2, all of them were too strong. RPBE's error is mostly that of NH₃ and two alkanes, which it binds too weakly or not at all. In rev-vdW-DF2, 7 differences between them of over 0.2 eV (0.61 on average) were 25% off, and 100% had the right sign. So rev-vdW-DF2 missed our pass mark (0.2 eV and 25%, with differences under 50% off and 85% right in sign). Trends between faces are barely tested. No measured case had a halogen, a precursor or a large ligand, or was on Mo or a compound.", "A random 75 early fragments were searched again, about three times as hard and from another seed. In rev-vdW-DF2 that found a state over 0.1 eV lower (3% of a mean formation energy) in 6 of them, by at most 0.8 eV. The larger ones among them had had about 50 to 65 starts on PET-MAD, where later ones have 112."], "first_starts_that_became_something_else_on_PET-MAD": {"2 I*": 35}, "outcome": "No minimum was found in which it stays whole. In rev-vdW-DF2 the lowest of its starts relaxed to 2 I*.", "run_times": ["a search for a fragment's poses with the learned potential PET-MAD (66 atoms): 178 s on 16 vCPUs (AMD EPYC).", "relaxations with a learned potential, and not DFT (66 atoms): 3 s on one shared H100.", "rev-vdW-DF2 relaxation of a slab, 5 runs (64 to 66 atoms): 23 to 223 s each on 16 vCPUs (AMD EPYC).", "rev-vdW-DF2 single point on a slab, with a search for lower electronic states, 2 runs (64 atoms): 12 to 166 s each on 16 vCPUs (AMD EPYC).", "r²SCAN+rVV10 single point on a slab, with a search for lower electronic states (64 atoms): 68 s on 16 vCPUs (AMD EPYC).", "optB88-vdW single point on a slab, with a search for lower electronic states (64 atoms): 25 s on 16 vCPUs (AMD EPYC).", "RPBE single point on a slab, with a search for lower electronic states (64 atoms): 17 s on 16 vCPUs (AMD EPYC)."]}